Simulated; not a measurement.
{"formula": "AlP", "space_group": "F-43m", "property": "a dopant's or impurity's charge states, levels and formation energy", "of": {"defect": "Sn on P's site"}, "series": ["Guests on P's site in AlP (F-43m)", "Sn on P's site in different crystals"], "results": {"r²SCAN": {"method": {"name": "r²SCAN supercell at one k-point, searched from several starting structures in PBEsol, corrected for its size, and set against HSE06's band edges, with the energies of the states that are stable or nearly so from a larger supercell of 128 atoms", "program": "VASP 6.6.1 for the supercells and the alignment of the band edges, and our DFT code for the host's permittivities, gap in HSE06 and competing phases, with our own scripts for the search, the relaxations and the size correction", "known_error": "As it's run here, 23 levels of single acceptors were 0.20 eV from measured ones on average, or 48% of their mean depth, and mostly too deep. It gave no value for 1 more, which may be the harder ones. The tests of the method as it's run here weren't blind: the calculation, and our rules for which values count, were refined after results on those cases had been seen, though nothing was fitted to them. With earlier builds and no larger supercell, a blind test missed our pass mark on 15 acceptors, whose depths were 0.20 eV from measured ones on average (75% of the mean depth), and mostly too large. Formation energies were checked only for 8 interstitial 3d metals in Si, and were 0.43 eV (16%) from measured ones on average, and mostly too low.", "formation_energies": "They are VASP's, all raised by 0.01 eV, which is our DFT code's difference from it on single points at a charge of 0, each with its own elements. That is because VASP's PAW files here are lighter."}, "values": {"host_band_gap_in_HSE06_eV": 2.28, "stable_charges": [2, 1, 0, -1], "transition_levels": [{"charges": "+2/+1", "above_valence_band_eV": 0.13, "below_conduction_band_eV": 2.15}, {"charges": "+1/0", "above_valence_band_eV": 0.77, "below_conduction_band_eV": 1.51}, {"charges": "0/-1", "above_valence_band_eV": 1.33, "below_conduction_band_eV": 0.95}], "formation_energy_with_fermi_level_at_valence_band_top_eV": {"+3": 1.42, "+2": 1.15, "+1": 1.28, "0": 2.06, "-1": 3.38}, "formation_energy_with_fermi_level_in_mid_gap_eV": 2.06, "growth_for_these_energies": {"favours_the_defect": "most", "chemical_potentials_from_elements_at_0_K_eV": {"Sn": 0.0, "P": -1.49}, "in_equilibrium_with": ["elemental Al", "elemental Sn"]}, "unpaired_electrons": {"+2": null, "+1": null, "0": 1, "-1": 0}}, "bader_charges": {"method": "Bader's partition of r²SCAN's density in our DFT code, on VASP's structures and spins, in units of e. They are usually much smaller than formal charges.", "by_the_cell's_charge": {"+2": {"guest": -0.86, "atom_that_it_replaces": -2.21, "nearest_neighbours": [{"element": "Al", "count": 4, "mean_charge": 2.07, "in_the_perfect_crystal": 2.21}]}, "+1": {"guest": -1.28, "atom_that_it_replaces": -2.21, "nearest_neighbours": [{"element": "Al", "count": 4, "mean_charge": 2.08, "in_the_perfect_crystal": 2.21}]}, "0": {"guest": -1.77, "atom_that_it_replaces": -2.21, "nearest_neighbours": [{"element": "Al", "count": 4, "mean_charge": 2.09, "in_the_perfect_crystal": 2.21}]}, "−1": {"guest": -2.22, "atom_that_it_replaces": -2.21, "nearest_neighbours": [{"element": "Al", "count": 4, "mean_charge": 2.1, "in_the_perfect_crystal": 2.21}]}}}, "second_code": {"method": "Our DFT code repeated the stable states in r²SCAN as single points on VASP's structures and spins, with its own PAW files and its own energies of the elements. It then searched each for a lower electronic state, with the spin free and the atoms held. The structures, the band edges, any change in a larger supercell and any hydrogen-like estimate are taken from the first calculation, so those aren't checked.", "levels_above_valence_band": {"(+2/+1)": {"VASP_eV": 0.13, "dft_eV": 0.13, "difference_as_percent_of_the_gap": 0.1}, "(+1/0)": {"VASP_eV": 0.77, "dft_eV": 0.77, "difference_as_percent_of_the_gap": 0.0}, "(0/−1)": {"VASP_eV": 1.33, "dft_eV": 1.33, "difference_as_percent_of_the_gap": -0.2}}, "formation_energy_from_the_elements_in_mid_gap": {"VASP_eV": 3.53, "dft_eV": 3.55, "difference_as_percent": 0.4}, "search_by_charge": {"+2": "It found no state more than 0.05 eV lower.", "+1": "It found no state more than 0.05 eV lower.", "0": "It found no state more than 0.05 eV lower.", "−1": "It found no state more than 0.05 eV lower."}}, "g0w0": {"method": "Our DFT code ran G₀W₀ from r²SCAN, without spin–orbit coupling, on the host's own cell, with a k-mesh of 4×4×4, and on the defect's closed shells, with the supercell's 54 sites and one k-point. A closed shell's quasiparticle gives the level with the atoms held, and our own code corrects that for the cell's size, taking its charge as a point. VASP's energy of the relaxation that follows is added where an electron leaves, and subtracted where one arrives. A level that takes several electrons at once is the mean of its steps. These levels weren't converged in the cell's size or checked against measurements, and a d or f level can depend strongly on the functional from which G₀W₀ starts.", "host's_gap_eV": 2.67, "levels": {"(0/−1)": {"r²SCAN's_level_as_percent_of_HSE06's_gap": 58, "G₀W₀'s_level_above_its_valence_band_eV": 1.41, "as_percent_of_its_gap": 53, "steps": [{"from_charge": -1, "to_charge": 0, "G₀W₀'s_level_with_the_atoms_held_eV": 1.27, "r²SCAN's_relaxation_energy_eV": 0.27, "change_in_a_larger_supercell_eV": -0.13}]}}}}, "HSE06": {"method": {"name": "HSE06 supercell at one k-point, with the atoms relaxed from where r²SCAN left them after a search in PBEsol, and corrected for its size, with r²SCAN's changes of energy in a larger supercell of 128 atoms", "program": "Our DFT code, after the semilocal runs in VASP 6.6.1, with our own scripts for the search, the relaxations and the size correction", "known_error": "As it's run here, 22 levels of single acceptors were 0.12 eV from measured ones on average, or 29% of their mean depth. It gave no value for 2 more, which may be the harder ones. The tests of the method as it's run here weren't blind: the calculation, and our rules for which values count, were refined after results on those cases had been seen, though nothing was fitted to them."}, "values": {"host_band_gap_eV": 2.28, "stable_charges": [2, 1, 0, -1], "transition_levels": [{"charges": "+2/+1", "above_valence_band_eV": 0.07, "below_conduction_band_eV": 2.21}, {"charges": "+1/0", "above_valence_band_eV": 0.69, "below_conduction_band_eV": 1.59}, {"charges": "0/-1", "above_valence_band_eV": 1.23, "below_conduction_band_eV": 1.05}]}}, "DD-RSH-CAM": {"method": {"name": "DD-RSH-CAM supercell at one k-point, with the atoms relaxed from where r²SCAN left them after a search in PBEsol, and corrected for its size, with r²SCAN's changes of energy in a larger supercell of 128 atoms", "program": "Our DFT code, after the semilocal runs in VASP 6.6.1, with our own scripts for the search, the relaxations and the size correction", "known_error": "As it's run here, 20 levels of single acceptors were 0.53 eV from measured ones on average, or 122% of their mean depth, and mostly too deep. We count that as a miss. It gave no value for 4 more, which may be the harder ones. The tests of the method as it's run here weren't blind: the calculation, and our rules for which values count, were refined after results on those cases had been seen, though nothing was fitted to them."}, "values": {"host_band_gap_eV": 2.49, "stable_charges": [2, 1, 0, -1], "transition_levels": [{"charges": "+2/+1", "above_valence_band_eV": 0.21, "below_conduction_band_eV": 2.28}, {"charges": "+1/0", "above_valence_band_eV": 0.83, "below_conduction_band_eV": 1.66}, {"charges": "0/-1", "above_valence_band_eV": 1.37, "below_conduction_band_eV": 1.12}], "capture_of_a_carrier": {"charge_before": -1, "captures": "hole", "zero_phonon_line_eV": 1.37, "relaxation_energy_eV": 0.31, "mean_phonon_energy_meV": 43, "huang_rhys_factor": 7.0, "classical_barrier_to_nonradiative_capture_eV": 0.93, "emission_peak_if_radiative_eV": 1.07, "emission_width_at_300_K_eV": 0.33}}}}, "formation_energy_from_the_elements_in_mid_gap": {"about": "The guest comes from its element at 0 K, and any atom that it replaces returns to its own, so no compound limits their chemical potentials. The Fermi level is in the middle of HSE06's gap, and each method has its own lowest charge there. The elements have r²SCAN's structures and magnetic orders in each method, but for weak moments and moves worth under 0.05 eV, and any change that r²SCAN found in a larger supercell is added in each. Unless it's noted otherwise, the r²SCAN and rev-vdW-DF2 values are VASP's, shifted by our DFT code's difference from it on single points in r²SCAN. The HSE06 value comes from the same code and supercells as its levels, with no dispersion forces. The rev-vdW-DF2 value comes from single points in VASP on r²SCAN's structures and spins, at each charge within 0.5 eV of the lowest in r²SCAN. HSE06's and rev-vdW-DF2's formation energies haven't been checked against measurements.", "r²SCAN": {"program": "VASP, shifted towards our DFT code", "charge": 0, "energy_eV": 3.55}, "HSE06": {"program": "our DFT code", "charge": 0, "energy_eV": 3.55, "by_charge_with_fermi_level_at_valence_band_top_eV": {"+2": 2.79, "+1": 2.86, "0": 3.55, "−1": 4.78}}, "rev-vdW-DF2": {"program": "VASP, shifted towards our DFT code", "charge": 0, "energy_eV": 3.32}, "agreement": {"on_the_sign": "they agree", "spread_eV": 0.23, "spread_as_percent_of_the_mean_size": 7}}, "explaining_quantities": {"about": "These are for the first supercell, and the charges that came out stable, except those whose energy is only an estimate. Each functional relaxes from the last one's structure, and stops once it's predicted to gain under 8 meV more (16 in r²SCAN, after its first step), so distances may be a few hundredths of an Å off its own minimum, or still the last one's. One k-point can split bonds that should be equal, by as much as 6% for a soft centre in a narrow gap, and so a splitting of that size doesn't show a real distortion. A guest's move off its site may be false too. Orbitals are Kohn–Sham ones at the supercell's one k-point, which misses the band edges, and count from that functional's own valence-band top with no correction for the cell's charge, so they aren't transition levels. The nearest atoms needn't all be bonded.", "host_band_edges_on_r²SCAN's_structure_with_the_mean_potentials_aligned": {"r²SCAN": {"valence_band_top_eV": 0.0, "conduction_band_bottom_eV": 1.93}, "HSE06": {"valence_band_top_eV": -0.3, "conduction_band_bottom_eV": 1.98}}, "host_static_permittivity_in_r²SCAN_principal_values": [9.5, 9.5, 9.5], "r²SCAN": {"moments_and_shares": "within VASP's atomic spheres", "nearest_atoms_of_the_replaced_atom_Å": {"Al": [2.37, 2.37, 2.37, 2.37]}, "by_charge": {"+2": {"is_settled": false, "nearest_atoms_Å": {"Al": [2.58, 2.61, 2.86, 2.89]}, "guest_off_its_site_Å": 0.2, "largest_move_of_a_host_atom_Å": 0.39, "the_cell's_moment_μB": 1, "moment_on_the_guest_μB": 0.26, "highest_filled_orbital": {"eV": 0.08, "percent_on_the_guest": 42}, "lowest_empty_orbital": {"eV": 0.58, "percent_on_the_guest": 43}}, "+1": {"is_settled": false, "no_atom_moved_in_this_functional": true, "nearest_atoms_Å": {"Al": [2.58, 2.62, 2.7, 2.7]}, "guest_off_its_site_Å": 0.09, "largest_move_of_a_host_atom_Å": 0.29, "the_cell's_moment_μB": 2, "moment_on_the_guest_μB": 0.49, "highest_filled_orbital": {"eV": 0.25, "percent_on_the_guest": 33}, "lowest_empty_orbital": {"eV": 0.82, "percent_on_the_guest": 49}}, "0": {"no_atom_moved_in_this_functional": true, "nearest_atoms_Å": {"Al": [2.54, 2.54, 2.62, 2.62]}, "guest_off_its_site_Å": 0.09, "largest_move_of_a_host_atom_Å": 0.22, "the_cell's_moment_μB": 1, "moment_on_the_guest_μB": 0.25, "highest_filled_orbital": {"eV": 0.54, "percent_on_the_guest": 46}, "lowest_empty_orbital": {"eV": 1.19, "percent_on_the_guest": 47}}, "-1": {"no_atom_moved_in_this_functional": true, "nearest_atoms_Å": {"Al": [2.51, 2.51, 2.52, 2.52]}, "guest_off_its_site_Å": 0.02, "largest_move_of_a_host_atom_Å": 0.16, "the_cell's_moment_μB": 0, "highest_filled_orbital": {"eV": 0.91, "percent_on_the_guest": 45}, "lowest_empty_orbital": {"eV": 2.51, "percent_on_the_guest": 2}}}}, "HSE06": {"moments_and_shares": "Hirshfeld's and Voronoi's, in our DFT code", "nearest_atoms_of_the_replaced_atom_Å": {"Al": [2.37, 2.37, 2.37, 2.37]}, "by_charge": {"+2": {"nearest_atoms_Å": {"Al": [2.59, 2.62, 2.89, 2.97]}, "guest_off_its_site_Å": 0.23, "largest_move_of_a_host_atom_Å": 0.44, "the_cell's_moment_μB": 1, "moment_on_the_guest_μB": 0.4, "highest_filled_orbital": {"eV": 0.16, "percent_on_the_guest": 30}, "lowest_empty_orbital": {"eV": 1.1, "percent_on_the_guest": 32}}, "+1": {"nearest_atoms_Å": {"Al": [2.58, 2.63, 2.73, 2.73]}, "guest_off_its_site_Å": 0.1, "largest_move_of_a_host_atom_Å": 0.3, "the_cell's_moment_μB": 2, "moment_on_the_guest_μB": 0.75, "highest_filled_orbital": {"eV": 0.28, "percent_on_the_guest": 24}, "lowest_empty_orbital": {"eV": 1.25, "percent_on_the_guest": 32}}, "0": {"no_atom_moved_in_this_functional": true, "nearest_atoms_Å": {"Al": [2.54, 2.54, 2.62, 2.62]}, "guest_off_its_site_Å": 0.09, "largest_move_of_a_host_atom_Å": 0.22, "the_cell's_moment_μB": 1, "moment_on_the_guest_μB": 0.36, "highest_filled_orbital": {"eV": 0.54, "percent_on_the_guest": 29}, "lowest_empty_orbital": {"eV": 1.57, "percent_on_the_guest": 30}}, "-1": {"no_atom_moved_in_this_functional": true, "nearest_atoms_Å": {"Al": [2.51, 2.51, 2.52, 2.52]}, "guest_off_its_site_Å": 0.02, "largest_move_of_a_host_atom_Å": 0.16, "the_cell's_moment_μB": 0, "highest_filled_orbital": {"eV": 0.88, "percent_on_the_guest": 28}, "lowest_empty_orbital": {"eV": 2.89, "percent_on_the_guest": 1}}}}, "DD-RSH-CAM": {"moments_and_shares": "Hirshfeld's and Voronoi's, in our DFT code", "nearest_atoms_of_the_replaced_atom_Å": {"Al": [2.37, 2.37, 2.37, 2.37]}, "by_charge": {"+2": {"nearest_atoms_Å": {"Al": [2.59, 2.63, 2.89, 2.97]}, "guest_off_its_site_Å": 0.23, "largest_move_of_a_host_atom_Å": 0.44, "the_cell's_moment_μB": 1, "moment_on_the_guest_μB": 0.4, "highest_filled_orbital": {"eV": 0.19, "percent_on_the_guest": 30}, "lowest_empty_orbital": {"eV": 1.33, "percent_on_the_guest": 32}}, "+1": {"nearest_atoms_Å": {"Al": [2.59, 2.64, 2.73, 2.74]}, "guest_off_its_site_Å": 0.1, "largest_move_of_a_host_atom_Å": 0.31, "the_cell's_moment_μB": 2, "moment_on_the_guest_μB": 0.75, "highest_filled_orbital": {"eV": 0.3, "percent_on_the_guest": 24}, "lowest_empty_orbital": {"eV": 1.49, "percent_on_the_guest": 32}}, "0": {"no_atom_moved_in_this_functional": true, "nearest_atoms_Å": {"Al": [2.54, 2.54, 2.62, 2.62]}, "guest_off_its_site_Å": 0.09, "largest_move_of_a_host_atom_Å": 0.22, "the_cell's_moment_μB": 1, "moment_on_the_guest_μB": 0.36, "highest_filled_orbital": {"eV": 0.56, "percent_on_the_guest": 29}, "lowest_empty_orbital": {"eV": 1.8, "percent_on_the_guest": 30}}, "-1": {"no_atom_moved_in_this_functional": true, "nearest_atoms_Å": {"Al": [2.51, 2.51, 2.52, 2.52]}, "guest_off_its_site_Å": 0.02, "largest_move_of_a_host_atom_Å": 0.16, "the_cell's_moment_μB": 0, "highest_filled_orbital": {"eV": 0.9, "percent_on_the_guest": 28}, "lowest_empty_orbital": {"eV": 3.09, "percent_on_the_guest": 1}}}}}, "structure": {"host": {"relaxed_in": "r²SCAN", "relaxed_by": "our DFT code", "cell": {"a": 5.478}, "sites": [["Al", "4a", 0, 0, 0], ["P", "4c", 0.25, 0.25, 0.25]], "starting_structure": "a measured one from the Crystallography Open Database"}, "defect_in_r²SCAN": {"supercell_vectors_Å": [[-8.218, 0.0, 8.218], [0.0, 8.218, 8.218], [-8.218, 8.218, 0.0]], "the_16_nearest_atoms_from_the_guest_by_charge_Å": {"+2, not settled": [["Al", 1.55, -1.3, 1.59], ["Al", -1.61, -1.29, -1.6], ["Al", 1.51, 1.85, -1.56], ["Al", -1.59, 1.85, 1.56], ["P", 2.74, -2.58, 0.01], ["P", -0.03, -2.57, -2.76], ["P", -2.78, -2.56, 0.0], ["P", -0.02, -2.58, 2.78], ["P", 2.68, 0.16, -2.71], ["P", -2.74, 0.16, 2.72], ["P", 2.78, 0.22, 2.81], ["P", -2.84, 0.23, -2.81], ["P", 2.73, 2.96, 0.06], ["P", 0.03, 2.96, 2.77], ["P", -0.09, 2.98, -2.77], ["P", -2.8, 2.97, -0.05]], "+1, not settled": [["Al", 1.53, -1.39, 1.54], ["Al", -1.57, -1.37, -1.58], ["Al", 1.49, 1.62, -1.56], ["Al", -1.56, 1.62, 1.5], ["P", 2.75, -2.68, -0.01], ["P", -0.01, -2.68, 2.75], ["P", -2.77, -2.67, -0.01], ["P", -0.01, -2.67, -2.78], ["P", -2.78, 0.04, 2.74], ["P", 2.74, 0.04, -2.78], ["P", 2.78, 0.12, 2.79], ["P", 2.74, 2.83, 0.01], ["P", 0.01, 2.84, 2.74], ["P", -2.79, 2.85, -0.05], ["P", -0.06, 2.85, -2.79], ["P", -2.82, 0.13, -2.82]], "0": [["Al", -1.49, -1.41, -1.5], ["Al", 1.49, -1.41, 1.5], ["Al", -1.43, 1.65, 1.44], ["Al", 1.43, 1.65, -1.44], ["P", -2.72, 0.09, 2.73], ["P", 2.72, 0.09, -2.72], ["P", 2.77, -2.69, 0.0], ["P", -2.77, -2.69, 0.0], ["P", 0.0, -2.69, 2.77], ["P", 0.0, -2.7, -2.78], ["P", -2.77, 0.08, -2.78], ["P", 2.77, 0.08, 2.78], ["P", -2.77, 2.87, -0.04], ["P", 2.77, 2.87, 0.04], ["P", 0.04, 2.87, 2.77], ["P", -0.04, 2.87, -2.77]], "-1": [["Al", -1.46, 1.43, 1.46], ["Al", 1.46, 1.44, -1.46], ["Al", -1.45, -1.47, -1.44], ["Al", 1.45, -1.47, 1.45], ["P", 0.0, 2.75, -2.76], ["P", -2.77, 2.75, 0.01], ["P", -2.76, -0.02, -2.76], ["P", 0.0, 2.75, 2.77], ["P", 2.77, 2.75, 0.0], ["P", 2.76, -0.02, 2.77], ["P", 0.0, -2.78, -2.76], ["P", 0.0, -2.78, 2.77], ["P", 2.77, -0.02, -2.77], ["P", 2.77, -2.78, 0.01], ["P", -2.77, -0.02, 2.78], ["P", -2.77, -2.78, 0.0]]}}}, "notes": {"on all the methods": ["Charges from +3 to −1 were calculated, in a supercell of 54 atoms whose images lie 11.6 Å apart. There, at one mean-value k-point, away from Γ, VASP relaxed 40 defect structures with PBEsol, and then, with r²SCAN, the best at each charge that the defect held. A relaxation stops, often at its first step in the second functional, once it is predicted to gain under 4 meV more in the first or 8 meV in the second (16 after its first step), and that gain is counted. One that runs out of steps may have up to 50 meV left. The size correction (after Kumagai and Oba) uses a static permittivity of 9.5. Of the structures in PBEsol, 20 began from random distortions, at charges of +3, +2, +1, 0 and −1. Where PBEsol left other forms near the best there, the lowest few were relaxed in r²SCAN too. Last, two in PBEsol began from the best structure of a nearby charge. That stage found no clearly lower state that is counted. Since the first supercell's size can decide between close structures, one more of them, at a charge of +2, was relaxed in r²SCAN in a larger one too. No clearly lower state came of that.", "Only the nearest neighbours are listed, so longer bonds may be left out.", "Every value leaves out spin–orbit coupling, which in r²SCAN narrows the host's gap by 0.02 eV (1%).", "The host was relaxed with its symmetry kept. On a coarser k-mesh that both codes took, VASP's gap with the supercell's PAW files differs from our DFT code's in HSE06 by +0.004 eV (+0.2%), and in DD-RSH-CAM by +0.014 eV (+0.6%).", "DD-RSH-CAM's share of exact exchange comes from the electronic permittivity in r²SCAN, and wasn't made self-consistent.", "The search can still miss a lower structure. In 91 settled defects of a random sample, twelve further random starting structures at each charge that they held lowered the least energy at some Fermi level by over 0.1 eV in 11, in r²SCAN's first supercell. The median of those falls was 0.4 eV (17% of the gap), and the largest 1.9 eV. Counting unstable charges too, 27 of 424 states fell by over 0.1 eV. This record's values include no such further random structures.", "To scale any error here, 0.1 eV is 4.4% of this crystal's gap in HSE06. The tests and other runs of ours that the methods' notes cite mostly used earlier builds of the programs."], "on r²SCAN": ["Aligned by the mean electrostatic potential, HSE06's valence-band top lies 0.30 eV below r²SCAN's, and its conduction-band bottom 0.05 eV above r²SCAN's, whose gap is 1.93 eV with the supercell's settings. Unless it is said below, a deep level stays put while those edges move, so its depth changes by that edge's shift.", "With r²SCAN, VASP also relaxed the states that are stable or nearly so in a larger supercell, of 128 atoms whose images lie 15.5 Å apart, and corrected them likewise. That changed their energies by +0.12 eV at +3, +0.13 eV at +2, +0.03 eV at +1, +0.01 eV at 0 and −0.11 eV at −1. The results include those changes, while the structures and the relaxation that follows a capture are the first cell's. Any other charge takes the change of the nearest one that was repeated. Counting from the valence-band top, the first cell alone gave (+2/+1) at 0.23 eV; (+1/0) at 0.79 eV; (0/−1) at 1.46 eV. A still larger cell might move (+2/+1) and (0/−1) by up to as much again, either way.", "At a charge of −1, it has 4 Al at 2.52 Å, where P had 4 Al at 2.37 Å. At a charge of 0, with one unpaired electron and 45% of the atoms' spin on one Sn, it has 4 Al at 2.54 to 2.62 Å, where P had 4 Al at 2.37 Å. At a charge of +1, with two unpaired electrons and 48% of the atoms' spin on one Sn, it has 4 Al at 2.58 to 2.70 Å, where P had 4 Al at 2.37 Å. At a charge of +2, with one unpaired electron and 50% of the atoms' spin on one Sn, it has 4 Al at 2.58 to 2.89 Å, where P had 4 Al at 2.37 Å.", "Of that relaxation, 0.06 eV is the correction for the cell's size, mostly for the ions' polarisation beyond it. The motion and its forces are only those within the cell. By the forces that set off that motion, the phonons' mean energy is 42 meV, and so the Huang–Rhys factor is 6.3. That makes the band 0.25 eV wide at half its height in the cold, and 0.30 eV at 300 K. The two states' parabolas cross 1.1 eV up, which is the classical barrier to capture without light. Any error in HSE06's gap passes into these energies. Stiff modes rule the phonons' mean energy, so the Huang–Rhys factor is a lower bound. In our tests of an earlier version of this method in GaN, emission peaks were 0.15 to 0.9 eV too low, or 4 to 26% of its gap.", "The spin isn't settled, since in the first supercell, with three unpaired electrons the charge of +2 lies only about 0.14 eV higher than with one; and with no unpaired electrons the charge of +1 lies only about 0.07 eV higher than with two. That near the valence-band top, and at so high a charge, (+2/+1) may not lie in the gap at all, given the error of the correction for the cell's size.", "At a charge of +3, where it isn't stable, the last carriers may be the band's own, which only so small a cell holds near the defect. The size correction reaches 1.8 eV in the first supercell, so the energy at a charge of +3 is less sure. The level (+2/+1) lies inside r²SCAN's own valence band, and would leave the gap if it moved with that edge to HSE06's.", "The chemical potentials rest on energies at 0 K in r²SCAN, by our DFT code, of the elements, the host and any competing phases, each relaxed within its symmetry and searched for lower magnetic states in small cells. Those phases were picked from lists of known and predicted crystals by earlier calculations and learned potentials' estimates, so one may have been missed. Unmeasured cells that seem to be only the host with a little of the guest weren't counted."], "on HSE06": ["Our DFT code then relaxed the perfect cell and eight of the defect's structures in HSE06, on the same lattice. The perfect cell's atoms hardly moved. The valence-band top is the perfect cell's highest level, moved by HSE06's step from its k-point to the true top, and the gap of 2.3 eV is HSE06's by our DFT code.", "At each structure's end our DFT code searched for a lower electronic state, with the net spin free. The atoms were held in that search, so it can miss a state that is lower only once they have moved. For the states that count it found none more than 0.03 eV lower.", "With r²SCAN, VASP also relaxed the states that are stable or nearly so in a larger supercell, of 128 atoms whose images lie 15.5 Å apart, and corrected them likewise. That changed their energies by +0.12 eV at +3, +0.13 eV at +2, +0.03 eV at +1, +0.01 eV at 0 and −0.11 eV at −1. HSE06 wasn't run in that cell, and its energies at those charges are given the same changes. A still larger cell might move a level by up to as much again, either way. Any other charge takes the change of the nearest one that was repeated.", "At a charge of −1, it has 4 Al at 2.52 Å, where P had 4 Al at 2.37 Å. At a charge of 0, with one unpaired electron and 36% of the atoms' spin on one Sn, it has 4 Al at 2.54 to 2.62 Å, where P had 4 Al at 2.37 Å. At a charge of +1, with two unpaired electrons and 38% of the atoms' spin on one Sn, it has 4 Al at 2.58 to 2.73 Å, where P had 4 Al at 2.37 Å. At a charge of +2, with one unpaired electron and 39% of the atoms' spin on one Sn, it has 4 Al at 2.59 to 2.97 Å, where P had 4 Al at 2.37 Å.", "The defect's own relaxation in HSE06 gained 0.03 eV at +3, 0.02 eV at +2, 0.00 eV at +1, 0.00 eV at 0 and 0.00 eV at −1.", "The atoms then move, by 1.6 amu^½ Å in mass-weighted distance, and give 0.29 eV to phonons, so the emission peaks at 0.94 eV. Of that relaxation, 0.06 eV is the correction for the cell's size, mostly for the ions' polarisation beyond it. The motion and its forces are only those within the cell. By the forces that set off that motion, the phonons' mean energy is 43 meV, and so the Huang–Rhys factor is 6.8. That makes the band 0.26 eV wide at half its height in the cold, and 0.32 eV at 300 K. The two states' parabolas cross 0.75 eV up, which is the classical barrier to capture without light. Any error in HSE06's gap passes into these energies. Stiff modes rule the phonons' mean energy, so the Huang–Rhys factor is a lower bound. This hybrid's light, as it's calculated here, wasn't checked against measurement.", "That near the valence-band top, and at so high a charge, (+2/+1) may not lie in the gap at all, given the error of the correction for the cell's size."], "on DD-RSH-CAM": ["Our DFT code then relaxed the perfect cell and eight of the defect's structures in DD-RSH-CAM, on the same lattice. The perfect cell's atoms hardly moved. The valence-band top is the perfect cell's highest level, moved by DD-RSH-CAM's step from its k-point to the true top, and the gap of 2.5 eV is DD-RSH-CAM's by our DFT code. DD-RSH-CAM's share of exact exchange falls from 100% at short range to 14% at long range, which is the inverse of the crystal's electronic permittivity, and is half way between at 0.4 Å.", "At each structure's end our DFT code searched for a lower electronic state, with the net spin free. The atoms were held in that search, so it can miss a state that is lower only once they have moved. For the states that count it found none more than 0.03 eV lower.", "With r²SCAN, VASP also relaxed the states that are stable or nearly so in a larger supercell, of 128 atoms whose images lie 15.5 Å apart, and corrected them likewise. That changed their energies by +0.12 eV at +3, +0.13 eV at +2, +0.03 eV at +1, +0.01 eV at 0 and −0.11 eV at −1. DD-RSH-CAM wasn't run in that cell, and its energies at those charges are given the same changes. A still larger cell might move a level by up to as much again, either way. Any other charge takes the change of the nearest one that was repeated.", "As the Fermi level rises through the gap, the defect's charge goes from +2 to +1, then 0, then −1. (+2/+1) lies 0.21 eV above the valence-band top and 2.28 eV below the conduction-band bottom. (+1/0) lies 0.83 eV above the valence-band top and 1.66 eV below the conduction-band bottom. (0/−1) lies 1.37 eV above the valence-band top and 1.12 eV below the conduction-band bottom.", "That puts (+2/+1) 2.16 eV, (+1/0) 1.51 eV and (0/−1) 0.95 eV below HSE06's conduction-band bottom.", "At a charge of −1, it has 4 Al at 2.52 Å, where P had 4 Al at 2.37 Å. At a charge of 0, with one unpaired electron and 36% of the atoms' spin on one Sn, it has 4 Al at 2.54 to 2.62 Å, where P had 4 Al at 2.37 Å. At a charge of +1, with two unpaired electrons and 38% of the atoms' spin on one Sn, it has 4 Al at 2.59 to 2.74 Å, where P had 4 Al at 2.37 Å. At a charge of +2, with one unpaired electron and 39% of the atoms' spin on one Sn, it has 4 Al at 2.59 to 2.97 Å, where P had 4 Al at 2.37 Å.", "The defect's own relaxation in DD-RSH-CAM gained 0.03 eV at +3, 0.02 eV at +2, 0.00 eV at +1, 0.00 eV at 0 and 0.00 eV at −1.", "At a charge of −1 the defect can capture a hole from the valence-band top, which frees 1.37 eV. Of that relaxation, 0.06 eV is the correction for the cell's size, mostly for the ions' polarisation beyond it. The motion and its forces are only those within the cell. By the forces that set off that motion, the phonons' mean energy is 43 meV, and so the Huang–Rhys factor is 7.0. That makes the band 0.27 eV wide at half its height in the cold, and 0.33 eV at 300 K. The two states' parabolas cross 0.93 eV up, which is the classical barrier to capture without light. Any error in DD-RSH-CAM's gap passes into these energies. Stiff modes rule the phonons' mean energy, so the Huang–Rhys factor is a lower bound. This hybrid's light, as it's calculated here, wasn't checked against measurement.", "That near the valence-band top, and at so high a charge, (+2/+1) may not lie in the gap at all, given the error of the correction for the cell's size."]}, "run_times": ["HSE06 single point, with a search for lower states, in our DFT code, 2 runs (54 atoms): 66 to 104 s each on 8 vCPUs (AMD EPYC, Intel Xeon).", "HSE06 relaxation, with a search for lower states, in our DFT code, 10 runs (54 atoms): 26 to 432 s each on 8 vCPUs (AMD EPYC, Intel Xeon).", "HSE06 band edges of the host in our DFT code (2 atoms): 4 s on 16 vCPUs (AMD EPYC).", "DD-RSH-CAM single point, with a search for lower states, in our DFT code, 2 runs (54 atoms): 87 to 159 s each on 8 vCPUs (AMD EPYC, Intel Xeon).", "DD-RSH-CAM relaxation, with a search for lower states, in our DFT code, 10 runs (54 atoms): 34 to 1,200 s each on 8 vCPUs (AMD EPYC, Intel Xeon).", "DD-RSH-CAM band edges of the host in our DFT code (2 atoms): 5 s on 16 vCPUs (AMD EPYC).", "HSE06 single point of a reference in our DFT code, 2 runs (2 to 4 atoms): 9 to 12 s each on 8 vCPUs (AMD EPYC).", "r²SCAN single point, with a search for lower states, in our DFT code, 5 runs (54 atoms): 15 to 90 s each on 8 vCPUs (AMD EPYC, Intel Xeon).", "r²SCAN single point of a reference in our DFT code, 2 runs (2 to 4 atoms): 2 to 6 s each on 8 vCPUs (AMD EPYC).", "G₀W₀ of the host in our DFT code (2 atoms): 10 s on 16 vCPUs (Intel Xeon).", "G₀W₀ of a doped supercell in our DFT code (54 atoms): 116 s on 16 vCPUs (Intel Xeon)."]}